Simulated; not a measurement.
{"fragment": "Zn(C2H5)2", "formula": "ZnC4H10", "covered_by": "hfac*, 2 in the cell, or 1.3 a nm²", "abbreviations": {"hfac": "hexafluoroacetylacetonate, C5HO2F6"}, "face": "Rh(111)", "about": "Part of a network of reactions for the thermal atomic layer deposition of Rh on itself. The slab was cut from the crystal at rev-vdW-DF2's lattice (a = 3.811 Å), and is 6.6 Å thick, with its lowest 50% of atoms held. In rev-vdW-DF2's tests of this slab with Cl, CO and an adatom, a finer k-mesh than the energies' moved an energy of adsorption by up to 0.01 eV (0.6%), a wider cell (where the site was the same) by 0.04 eV (2.1%), and more held layers by 0.06 eV (3.0%), where the percentages are of those energies' mean size. The clean slab has no moment in rev-vdW-DF2, but r²SCAN+rVV10 has a magnetic state that is 3 meV an atom lower, which isn't used.", "method": "Plane-wave PAW DFT in our DFT code. rev-vdW-DF2 made the structures and vibrations, from starts that learned potentials proposed, and r²SCAN+rVV10, optB88-vdW and RPBE are single points on those structures. optB88-vdW is close kin to rev-vdW-DF2, so their agreement shows little. RPBE has no dispersion, so it binds large fragments too weakly, to the slab and to each other. A star marks what is adsorbed. Energies are electronic, with no zero-point energy unless they say so. PET-MAD ran with D3 dispersion. The slab is Rh100, with its lowest 50 atoms held, in a cell of 1.57 nm² by 27.5 Å, with a dipole correction. Its k-mesh is 2×2 shifted for structures and 3×3 for energies, which are extrapolated from a Gaussian smearing of 0.2 eV. Each energy had a search for lower electronic states. rev-vdW-DF2's also tested for a magnet, and the other methods have spin only where it found one. In a bond or a structure the slab's atoms are marked (s) and the layer's (l), and z is from the slab's highest atom under the layer alone. Atoms count as bonded within 1.22 times the sum of their covalent radii plus 0.1 Å, and hollows of different stacking aren't told apart. Wavenumbers are with the slab held still, so by the reduced mass the stretch of a bond to one of its atoms is too low, by up to about half where that atom is much the lighter. The layer is held still too, so the stretch of a heavy atom's bond to one of its light atoms can be several times too low. The layer's copies are spectators, and whatever the equation names is added to them. Every structure has that same count, which stay whole on the slab but are arranged anew, and its energy is taken against the layer alone, as its own search arranged it, which needn't be the lowest way. What is added can squeeze the spectators into the rest of a small cell, which can cost more than on a wide face at this coverage. Only a metal atom that is added, bare or in a complex, may bond to spectators, and not if one of its ligands is their like. Any other bond to one counts as another species, and so as another step. Whether such a layer would form, or last at a process's temperature, isn't tested here.", "the_layer_alone_in_rev-vdW-DF2": {"copies_by_their_bonds": {"C to 1 Rh (×3); O to 1 Rh; O to 2 Rh": 2}}, "known_errors": ["Against 9 binding energies of H, O and small molecules on Ru, Rh and Ir, derived from measurements, the mean absolute error was 0.33 eV (29% of the mean size) in rev-vdW-DF2, 0.49 (43%) in r²SCAN+rVV10, 0.33 (29%) in optB88-vdW and 0.29 (25%) in RPBE. In rev-vdW-DF2, all of them were too strong. RPBE's error is mostly that of NH₃ and two alkanes, which it binds too weakly or not at all. In rev-vdW-DF2, 7 differences between them of over 0.2 eV (0.61 on average) were 25% off, and 100% had the right sign. So rev-vdW-DF2 missed our pass mark (0.2 eV and 25%, with differences under 50% off and 85% right in sign). Trends between faces are barely tested. No measured case had a halogen, a precursor or a large ligand, or was on Mo or a compound.", "In all 26 whole reactions that were checked against tabulated enthalpies (of metal halides, carbonyls and RuO₄), all four methods put the way from the gaseous precursor to the film too far uphill, by a mean 1.6 to 1.9 eV a molecule (47% to 57% of the mean size). Their spread doesn't show this error, and how it's shared among the steps is unknown.", "That check is of clean faces. Among spectators only two values were checked, water's binding among O on Ru and CO's barrier to burning among O on Rh (with 0.44 of a layer, against the measured 0.5), and the mean absolute error was 0.18 eV (20% of the mean size) in rev-vdW-DF2, 0.33 (37%) in r²SCAN+rVV10, 0.18 (21%) in optB88-vdW and 0.27 (30%) in RPBE. These are too few for a pass.", "A lower arrangement may exist. A fragment that is no step's reactant has seldom had such a start.", "Of 161 random states and tops on covered faces, a search twice as long from another seed found one lower by over 0.1 eV for 29 (18%), by 1.12 eV at most, and only a higher one for 25. It found one for 1 of the 2 that had none.", "In 14 random cases with no spin in the narrower cells, VASP's r²SCAN+rVV10 gave the saddles' heights over their two ends within 0.008 eV of this program's on average (1.0% of their mean size), and 0.04 eV at worst."], "search": "The learned potential PET-MAD relaxed 56 starts, and then 48 changes to the lowest. The starts brought the free molecule down onto the layer or into a hole in it, or took its poses from the clean face, so a lower form may lie behind a barrier. Some were set aside, as it broke up (20 starts). Another learned potential relaxed the lowest again. DFT relaxed 5 of the proposed structures.", "reaction": "Zn(C2H5)2(g) → Zn(C2H5)2*", "its_energy_eV": {"covered": {"rev-vdW-DF2": -1.14, "r²SCAN+rVV10": -1.44, "optB88-vdW": -1.32, "RPBE": 0.45, "range": "1.89 eV, 174% of their mean size (0.30 eV without RPBE)", "signs": "differ, but only by RPBE's"}}, "entrance": "PET-MAD pressed the molecule through the layer onto the slab and lifted it off in several ways, and DFT relaxed only the highest point of the lowest one or two, with the height of its centre held and springs that keep its bonds from stretching far, which can raise it. A point whose layer then moved by over 0.8 Å is passed over, so the easiest way in may be lower. It lay 6.4 Å from the slab, and at -0.13 eV against the free molecule in rev-vdW-DF2. So no clear barrier over the gas was seen, but the potential may hide one further in.", "in_rev-vdW-DF2": {"bonded": "C to 1 Rh; H to 1 Rh", "bonds_to_the_slab_Å": {"C2–Rh(s)": [2.51], "H4–Rh(s)": [1.93]}, "own_bonds_Å": {"Zn1–C2": 2.01, "C2–H4": 1.15, "C2–C5": 1.51, "Zn1–C9": 1.95, "C9–C12": 1.53}, "bader_charge_e": 0.32, "bader_charges_e": {"Zn1": 0.79, "C2": -0.34, "C5": 0.02, "C9": -0.27, "C12": 0.04}, "work_function_eV": {"the_layer_alone": 5.93, "with_it": 5.39}, "wavenumbers_cm-1": "41 45 64 80 109 121 139 153 162 207 223 252 268 444 531 627 703 835 900 911 940 969 985 1025 1146 1151 1205 1339 1357 1366 1372 1410 1411 1432 1444 2431 2576 2895 2943 2953 2956 2961 2985 3034 3035", "to_the_nearest_spectators_Å": ["Zn1–O(l) 2.71", "Zn1–F(l) 3.11"], "structure_Å": "Zn1 0.00 0.00 3.44; C2 1.24 1.10 2.31; H3 1.99 0.33 2.04; H4 0.36 1.21 1.59; C5 1.83 2.41 2.77; H6 2.56 2.25 3.58; H7 1.07 3.12 3.11; H8 2.41 2.93 1.96; C9 -1.36 -0.92 4.49; H10 -1.34 -0.48 5.50; H11 -1.01 -1.96 4.61; C12 -2.77 -0.86 3.90; H13 -3.19 0.16 3.94; H14 -3.46 -1.51 4.46; H15 -2.82 -1.17 2.84; Rh(s) 1.05 0.95 -0.19; O(l) 0.85 -1.73 1.54; F(l) -2.19 2.13 2.86"}, "notes": ["On the clean face it relaxed to Zn(C2H5)* + C2H5*.", "Some of the clean face's values are from a cell of another width."], "doubts": ["Some of these results are doubtful; see the notes after them."], "notes_on_the_results": {"doubts": ["In rev-vdW-DF2 2 of 5 starts of Zn(C2H5)2* didn't stay as they were. The lowest of those became Zn(C2H5)* + C2H5*, 1.35 eV below the given state, which may be short-lived.", "On PET-MAD 20 of 56 starts of Zn(C2H5)2* broke up, so it may split where it reaches the slab, as most of those starts put it in a ready hole in the layer. Its state is only the lowest that stayed whole."]}, "run_times": ["a search for a fragment's layers with the learned potential PET-MAD (184 atoms): 4,902 s on 16 vCPUs (AMD EPYC).", "anneals by molecular dynamics, and relaxations with a learned potential, and not DFT (128 atoms): 99 s on one shared H100.", "relaxations with a learned potential, and not DFT, 2 runs (128 to 143 atoms): 2 to 4 s each on one shared H100.", "rev-vdW-DF2 relaxation of a slab in our DFT code, 9 runs (128 to 143 atoms): 282 to 3,158 s each on 16 vCPUs (AMD EPYC, Intel Xeon).", "rev-vdW-DF2 single point on a slab in our DFT code, with a search for lower electronic states, 3 runs (128 atoms): 74 to 1,895 s each on 16 vCPUs (AMD EPYC, Intel Xeon).", "a search for a fragment's poses with the learned potential PET-MAD (115 atoms): 2,335 s on 16 vCPUs (AMD EPYC).", "a search for a fragment's poses among spectators with the learned potential PET-MAD (143 atoms): 2,040 s on 16 vCPUs (AMD EPYC).", "r²SCAN+rVV10 single point on a slab in our DFT code, with a search for lower electronic states, 4 runs (128 to 143 atoms): 503 to 909 s each on 16 vCPUs (AMD EPYC, Intel Xeon).", "optB88-vdW single point on a slab in our DFT code, with a search for lower electronic states, 4 runs (128 to 143 atoms): 153 to 382 s each on 16 vCPUs (AMD EPYC, Intel Xeon).", "RPBE single point on a slab in our DFT code, with a search for lower electronic states, 4 runs (128 to 143 atoms): 122 to 206 s each on 16 vCPUs (AMD EPYC, Intel Xeon).", "a run of our DFT code that needed more memory, 3 runs (128 to 143 atoms): 371 to 501 s each on 16 vCPUs (AMD EPYC, Intel Xeon).", "rev-vdW-DF2 single point on a slab in our DFT code, with a search for lower electronic states, 3 runs (128 to 143 atoms): 542 to 1,342 s each on 32 vCPUs (AMD EPYC, Intel Xeon).", "rev-vdW-DF2 force constants of an adsorbate by finite differences in our DFT code, 3 runs (143 atoms): 1,232 to 3,526 s each on 16 vCPUs (AMD EPYC, Intel Xeon).", "rev-vdW-DF2 relaxation with a molecule's height held in our DFT code, with the learned potential PET-MAD choosing the steps, 2 runs (143 atoms): 422 to 656 s each on 16 vCPUs (Intel Xeon)."]}